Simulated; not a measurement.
{"formula": "BaPb2P2", "space_group": "R-3m", "property": "refractive index and optical absorption", "method": {"name": "r²SCAN+rVV10 by independent particles, moved to HSE06's gap, without excitons, local fields, phonons or spin–orbit coupling", "program": "dft", "known_error": "In our test on PbTe, whose gap spin–orbit coupling nearly closes, this method falsely made it a solar cell of 28% efficiency."}, "notes": ["Local fields would lower the index and the absorption most for light polarised perpendicular to its layers. In our tests on four layered semiconductors, that index less the one within the layers was 0.2 to 0.6 too high, so a large birefringence may be half the real one, and a small one many times too small or of the wrong sign. If p, d or f levels of Pb form a band edge, spin–orbit coupling mixes them, which can brighten a weak or forbidden transition, though not one that parity forbids, and can shrink the spread between polarisations.", "The remaining notes are on the crystal's structure and ground state.", "Without spin–orbit coupling, the gap in r²SCAN+rVV10 of a compound of Pb, Bi or Po can be far wider than the real one, as it is in PbTe and Bi₂Te₃.", "With spin–orbit coupling a gap in r²SCAN+rVV10 is usually too narrow, so it needn't be nearer the real one than the gap without."], "caution": "Some of these results are doubtful; see the notes after them.", "values": {"refractive_index_at_long_wavelengths": 3.73, "electronic_permittivity": 13.9, "refractive_index_at_589_nm": 4.35, "refractive_index_at_589_nm_by_polarisation": {"across c": 4.61, "along c": 3.78}, "birefringence_at_long_wavelengths": 0.224, "birefringence_at_589_nm": 0.827, "abbe_number": null, "onset_of_direct_absorption_at_1_per_μm_eV": 0.86, "onset_above_band_gap_eV": 0.46, "onset_of_direct_absorption_at_10_per_μm_eV": 1.68, "direct_absorption_at_589_nm_per_μm": 15, "efficiency_of_an_ideal_solar_cell_0.5_μm_thick_by_direct_absorption_percent": 7.8}, "structure": {"cell": {"a": 4.255, "c": 28.642}, "sites": [["Ba", "3a", 0, 0, 0], ["Pb", "6c", 0, 0, 0.2144], ["P", "6c", 0, 0, 0.405]], "relaxed_in": "r²SCAN+rVV10", "starting_structure": "a calculated one from the Alexandria database"}, "ground_state": {"method": "r²SCAN+rVV10", "program": "dft", "energy_above_hull_meV_per_atom": 0, "magnetic_order": "none"}, "notes_on_the_results": {"notes": ["Spin–orbit coupling takes much of HSE06's gap, so this spectrum, which lacks it, may be far from the real one.", "Every transition is moved up by 0.16 eV, which makes the least direct gap 0.40 eV, as in HSE06. That is also its band gap.", "The transition across r²SCAN+rVV10's least direct gap, at Γ, is weak: its Kane energy 2|p|²/m is 0.28 eV, as a mean over polarisations (0.00 across c and 0.84 along c). The first transition at that point whose mean Kane energy is 1 eV or more lies 1.25 eV higher.", "Direct absorption that is under 1 per μm, but can still matter in a thick piece, begins at the least direct gap of 0.40 eV.", "Some polarisation reaches 1 per μm at 0.84 eV, and at 0.94 eV all of them do, a spread of 0.10 eV. By axis, it is first reached at 0.84 eV across c and 0.94 eV along c.", "Up to 7 eV, the mean ε₂, smoothed by 0.1 eV, has a peak of 23 at 3.5 eV.", "Light of 589 nm lies above the direct gap, so the index there is the real part of a complex one, which we haven't tested and which can change fast with the wavelength. The mean index rises by 0.5589 from 656 to 486 nm, for an Abbe number of 6.0, which doesn't count, since the crystal absorbs at or near those wavelengths.", "Sunlight (AM1.5G) offers 66.9 mA/cm² above the band gap of 0.40 eV, of which a film 500 nm thick on a mirror, with no reflection at its front, absorbs 55.1. With only the radiative loss of a perfect absorber with that gap, a film's efficiency would be 7.8%.", "Spin–orbit coupling, which is left out, narrows the least direct gap by 0.21 eV, and may move the onsets by as much. A solar cell's efficiency could be far from this one.", "Spin–orbit coupling may invert these bands, which would make this spectrum's edge false.", "The onsets share the error of HSE06's gap. In our tests on 27 semiconductors to which it gave under 1 eV, HSE06 missed the measured gap by 0.2 eV on average."]}, "run_times": {"this_property": ["HSE06 single point with band energies, 2 runs (5 atoms, 100 k-points): 13 s (bands at 2 k-points) and 46 s (bands at 3 k-points) on 16 vCPUs (Intel Xeon).", "r²SCAN+rVV10 single point with independent-particle optics (5 atoms, 256 k-points, 56 bands, k·p interpolation between the k-points): 26 s on 4 vCPUs (Intel Xeon).", "r²SCAN+rVV10 single point with independent-particle optics (5 atoms, 256 k-points, 1 k-point for the optics, 13 empty bands): 15 s on 4 vCPUs (Intel Xeon).", "Together these used 18 vCPU-minutes."]}}